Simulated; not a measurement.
{"formula": "CaMg2Ga", "space_group": "Cmcm", "property": "optical response and colour of a metal", "method": {"name": "r²SCAN", "program": "dft", "known_error": "In our tests on 21 metals, its reflectance near 633 nm missed the measured one by 4 percentage points in the median, but by 19 to 28 in copper, TiN and AuAl₂, and in an earlier test by 38 in VN."}, "notes": ["The spectrum is that of independent particles, without local fields or spin–orbit coupling. The free electrons' damping isn't calculated, but taken as 0.1 eV. The transitions between bands are smeared by 0.1 eV, and their lifetimes, which would smooth peaks and dips, are left out.", "A reflectance is a flat surface's at normal incidence, and the colour is that of its mirror reflection in daylight. They and ε are means over polarisations. The film is free-standing and has that mean ε, and the sunlight is AM1.5G. The sphere is far smaller than the wavelength, and a value for a range is a mean over photon energy.", "The lowest plasmon is taken as the first energy at which ε₁ rises through zero with an ε₂ under 2, or under 5 if that zero is sharp. The strongest peak of energy loss can lie far higher. Over 8 eV ε₁ often grazes zero, so the plasmon can be many eV wide, and another zero could have counted. Its energy hasn't been tested against measurement."], "structure": {"cell": {"a": 4.463, "b": 10.953, "c": 7.904}, "sites": [["Ca", "4c", 0, 0.0653, 0.25], ["Mg", "8f", 0, 0.3536, 0.0569], ["Ga", "4c", 0, 0.7779, 0.25]], "relaxed_in": "r²SCAN", "starting_structure": "a calculated one from the Alexandria database"}, "values": {"unscreened_plasma_energy_of_free_electrons_eV": 4.24, "least_unscreened_plasma_energy_over_polarisations_eV": 3.98, "polarisation_of_plasmon_and_onset": "along c", "lowest_plasmon_eV": 11.5, "interband_onset_eV": null, "reflectance_percent": {"450 nm": 71, "550 nm": 70, "633 nm": 68, "650 nm": 68}, "permittivity_at_633_nm": {"ε1": -13, "ε2": 28}, "interband_ε2": {"0.5 eV": 19, "0.75 eV": 23, "1 eV": 23, "1.25 eV": 33, "1.5 eV": 46, "2 eV": 26, "3 eV": 6.9, "5 eV": 3.2}, "plasmonic_quality_−ε1/ε2_at_633_nm": 0.49, "colour_CIELAB": {"L*": 87, "a*": 0, "b*": -1, "C*": 1}, "sunlight_absorbed_by_an_opaque_piece_percent": 35, "daylight_through_a_10_nm_film_percent": 19, "width_of_hyperbolic_range_eV": 0.0, "absorption_of_a_small_sphere_in_water_um2_per_um3": {"400 to 700 nm": 15, "700 to 1350 nm": 3.6}, "mean_interband_ε2_from_800_to_2500_nm": 29}, "ground_state": {"method": "r²SCAN", "program": "dft", "energy_above_hull_meV_per_atom": 0, "magnetic_order": "none"}, "notes_on_the_results": {"notes": ["The free electrons' plasma energy is 4.24 eV (4.3 along a, 4.0 along b and 4.5 along c). The plasmon is given for light polarised along c, where the crystal conducts best. That polarisation's ε₁ first rises through zero at 0.80 eV, but with an ε₂ of 32 that is too damped to count as a plasmon. The lowest zero that is sharp, or has little loss, is the plasmon at 11.50 eV.", "Up to 8 eV, the mean ε₂ of the transitions between bands has a local peak of 48 at 1.4 eV. For light polarised along c, the ε₂ of the transitions between bands is already over 1 at 0.3 eV, the lowest energy that is looked at, so no onset is given. A clear window, in which it stays under 1 just above the plasmon, is looked for only where the plasmon lies under 5 eV.", "At 633 nm, depending on the polarisation, it reflects 69% along a, 64% along b and 71% along c, a contrast of 7 points.", "The absorption of a small sphere of it in water has no strong, clear peak between 0.5 and 5 eV, but rises to 164 μm² per μm³ by 5 eV. The sphere's plasmon needs ε₁ near −3.5 and a small ε₂.", "From 0.73 eV to 0.94 eV, ε₁ is negative for one polarisation and positive for another, and that is the widest of several such stretches. But to count as hyperbolic it has to be larger in size than ε₂ in both, and no such range is 0.05 eV wide. Within that stretch it comes nearest at 0.86 eV, where ε is −5.3 + 22i along a, 5.9 + 25i along b and 3.1 + 32i along c."]}, "run_times": {"this_property": ["r²SCAN single point with independent-particle optics (8 atoms, 320 k-points, 80-point k-mesh for the optics, 109 bands, k·p interpolation between the k-points): 85 s on 4 vCPUs (AMD EPYC)."]}}